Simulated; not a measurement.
{"material": "amorphous Ge₁₉Te₄₃S₃₈", "nominal_atomic_percent": {"Ge": 19.0, "S": 38.0, "Te": 43.0}, "how_its_cells_were_made": "A learned potential (a NEP) cooled 6 melts of about 100 atoms (starting temperature 1200 K) at 0.7 K/ps, under 0.3 GPa, and another, PET-MAD, annealed them. VASP, in r²SCAN+rVV10 without spin, then relaxed each glass's atoms and volume at 0 K. The melts were cooled under a load, which was chosen to bring six trial glasses near their measured densities. So fast a quench leaves more disorder than a real glass has, and the composition may really crystallise or unmix.", "caution": "Some of these results are doubtful; see the notes after them.", "cells": 6, "density": {"method": "The volume that VASP's r²SCAN+rVV10 gave after the learned potential's quench.", "known_error": "It was about 4% under the measured density in 32 chalcogenide glasses and films.", "g_per_cm3": 4.28}, "thermal_conductivity": {"method": "Calculated by the harmonic theory of Allen and Feldman, in r²SCAN+rVV10 without spin, by our plane-wave PAW DFT code. That relaxed each cell's atoms again at its volume, to 0.003 eV/Å, and found its force constants by perturbation theory, at 300 eV and Γ. They were interpolated to 4×4×4 wavevectors, with the long-ranged forces of the Born charges. Those forces are left out in cells 2, 3 and 4, where the filled and empty levels at that k-point, which may be a defect's, lie within 0.5 eV, and the levels there are smeared by 0.05 eV. A mode's diffusivity sums its couplings to the others by the heat flux, and we gave that sum's delta function a Gaussian's standard deviation of 0.42 to 0.44 meV, which is four spacings of the lower half of the modes. The modes have Bose–Einstein statistics, and the structure is frozen at every temperature. Anharmonicity, the long free paths of sound waves, any electrons' heat and a film's interfaces are left out.", "known_error": "It usually reads low, and it failed its check on changes. For about 35 chalcogenide glasses and films at room temperature, it gave a median of about 0.75 of the measured value, and 0.6 to 1.15 for eight in ten. Most bulk selenides read about 0.7, as did Ge₂Sb₂Te₅, the best-measured film, while one laboratory's films and two Te-rich glasses mostly read high. It followed the changes among bulk Ge–Ga–Se glasses, but among like tellurides it did worse than assuming none. Other temperatures are unchecked, and many such glasses soften or crystallise below 600 K.", "numerical_tests": "In tests on about ten chalcogenide cells, another k-point moved the value at 300 K by up to 4%, and the recommended 500 eV by about 1% at most. Leaving out the Born charges' forces lowered it by 2 to 6%. VASP's force constants, with our own sum, gave 7% more in one cell. Twice the atoms moved GeSe₂'s by −1 ± 3%.", "cautions": ["Some of these results are doubtful; see the notes after them."], "at_300_k_w_per_m_k": 0.146, "its_standard_error_over_the_cells": 0.005, "by_cell_at_300_k_w_per_m_k": {"1": 0.17, "2": 0.14, "3": 0.147, "4": 0.143, "5": 0.131, "6": 0.146}, "thermal_diffusivity_at_300_k_mm2_per_s": 0.119, "by_temperature_w_per_m_k": {"100 K": 0.129, "150 K": 0.138, "200 K": 0.142, "250 K": 0.145, "300 K": 0.146, "400 K": 0.148, "500 K": 0.148, "600 K": 0.149}, "notes_on_the_results": {"cautions": ["In cells 1, 2, 3 and 4, some interpolated modes away from Γ are imaginary, and are left out."]}}, "minimum_thermal_conductivity": {"method": "Cahill and Pohl's formula, for comparison, with the speeds of sound from Voigt's averages of VASP's r²SCAN+rVV10 elastic constants. For those a learned potential proposed how the ions follow a strain.", "known_error": "It reads high. For about 35 chalcogenides, the value at 300 K was a median 1.3 times the measured one, and 1.1 to 2.1 for eight in ten. Such cells' Young's moduli average about 14% under the measured ones, so the speeds are probably a little low.", "longitudinal_and_transverse_speeds_km_per_s": [2.41, 1.32], "at_300_k_w_per_m_k": 0.28, "at_high_temperature_w_per_m_k": 0.28}, "thermodynamics": {"method": "Our harmonic sums over the same r²SCAN+rVV10 modes of our DFT code, at constant volume.", "known_error": "They weren't checked against measurements. They leave out anharmonicity, expansion, the glass transition and the configurational entropy.", "heat_capacity_j_per_g_k": {"100 K": 0.201, "150 K": 0.241, "200 K": 0.264, "250 K": 0.277, "300 K": 0.286, "400 K": 0.295, "500 K": 0.3, "600 K": 0.302}, "vibrational_entropy_at_300_k_j_per_k_and_mole_of_atoms": 39.9, "zero_point_energy_mev_per_atom": 30.9}, "vibrations": {"method": "Our sums over the same harmonic r²SCAN+rVV10 modes and Allen–Feldman diffusivities of our DFT code, with the cells pooled. A participation ratio is 1 where all atoms share a mode's energy equally.", "known_error": "They weren't checked against measurements. In four cells of various glasses, VASP's wavenumbers agreed within about 5 cm⁻¹ (root mean square). So small a cell describes the lowest band poorly, and overstates a localised mode's participation ratio.", "columns": ["per cent of the modes", "their mean diffusivity in mm²/s", "per cent of the conductivity at 300 K", "their mean participation ratio at Γ", "per cent of the infrared intensity at Γ, by the Born charges of cells 1, 5 and 6"], "by_wavenumber_per_cm": {"0 to 50": [17.2, 0.292, 45.3, 0.33, 2.4], "50 to 100": [23.2, 0.155, 32.3, 0.35, 7.2], "100 to 150": [16.8, 0.083, 12.2, 0.28, 9.5], "150 to 200": [14.9, 0.039, 4.9, 0.17, 7.6], "200 to 250": [3.3, 0.01, 0.3, 0.06, 3.8], "250 to 300": [1.2, 0.006, 0.1, 0.03, 4.1], "300 to 350": [7.5, 0.023, 1.3, 0.09, 22.6], "350 to 400": [11.0, 0.037, 2.8, 0.15, 28.7], "400 to 450": [4.9, 0.024, 0.8, 0.11, 14.2], "450 to 500": [0.1, 0.0, 0.0, 0.02, 0.0]}}, "dielectric_response": {"method": "Perturbation theory in r²SCAN+rVV10 by our DFT code, on one shifted k-point, with the ions' part from the harmonic modes at Γ. One soft mode can dominate that part in a cell, so these are medians over cells 1, 5 and 6.", "known_error": "These weren't checked against measurements, and defect levels in a quenched cell's gap can inflate them. In 99 chalcogenide cells the electronic constant was a median 6% above that of a method in VASP, and the static one 9%. In cells 1, 5 and 6, the program warned that the k-points may be too few for this response.", "electronic_dielectric_constant": 9.63, "static_dielectric_constant": 17.9, "mean_born_charges_e": {"Ge": 2.74, "S": -1.61, "Te": 0.21}}, "notes_on_the_results": {"caution": ["Some or all of this glass's cells have partly unmixed, into domains about as wide as a cell. So the values can depend on the cell's size, and needn't be a uniform glass's. "]}, "run_times": ["r²SCAN+rVV10 relaxation, perturbation theory with a field and Allen–Feldman sums in our DFT code, 3 runs (100 atoms): 786 to 834 s each on 16 vCPUs (AMD EPYC).", "r²SCAN+rVV10 relaxation, perturbation theory and Allen–Feldman sums in our DFT code, 3 runs (100 atoms): 763 to 933 s each on 16 vCPUs (AMD EPYC)."]}